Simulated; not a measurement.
{"formula": "Sr2Ni", "space_group": "Pnma", "property": "magnetic ground state among collinear orders", "method": {"name": "r²SCAN+rVV10", "program": "dft", "known_error": "On metals of V to Ni other than oxides and halides in our tests, it told rightly whether a magnet has a net moment or is an antiferromagnet in 82 of 96, made strong magnets' net moments 14% too large on average, and gave moments to 13 of 22 that have no magnetic order. Its competing phases and elements may have used any of our builds. Put on one zero, their energies agreed within 0.13 meV per atom in nine of ten, but about one magnetic run in fifty ended in another state."}, "notes": ["The moments are spins alone, and a site's is that within a sphere whose radius is about 0.4 of its atom's shortest bond.", "Plain r²SCAN's moments in the antiferromagnetic metals that we tested were about right where the measured ones are large, but 1 to 2 μB too high where those are about 2 μB or less. Plain r²SCAN also gives moments, small or large, to many metals that have no magnetic order."], "caution": "Some of these results are doubtful; see the notes after them.", "values": {"magnetic_order": "antiferromagnetic", "kind_of_order_is_decided_in_this_method": false, "net_moment_μB_per_formula_unit": 0.0, "site_moments_μB": {"Ni": [0.37, -0.37]}, "list_of_orders": [{"order": "the ground state's order (spins opposed in all of the Ni–Ni pairs at 6.26 Å and half at 8.20 Å)", "energy_meV_per_magnetic_atom": -4.1}, {"order": "parallel spins", "energy_meV_per_magnetic_atom": 0}, {"order": "spins opposed in none of the Ni–Ni pairs at 6.26 Å and all at 8.20 Å", "energy_meV_per_magnetic_atom": 2.6}, {"order": "spins opposed in none of the Ni–Ni pairs at 6.26 Å and half at 8.20 Å", "energy_meV_per_magnetic_atom": 3.2}]}, "structure": {"cell": {"a": 6.741, "b": 4.17, "c": 15.502}, "sites": [["Sr", "4c", 0.1449, 0.25, 0.1592], ["Sr", "4c", 0.3371, 0.25, 0.9115], ["Ni", "4c", 0.4327, 0.25, 0.509]], "relaxed_in": "r²SCAN+rVV10", "starting_structure": "a calculated one from the Alexandria database"}, "ground_state": {"method": "r²SCAN+rVV10", "program": "dft", "energy_above_hull_meV_per_atom": 34}, "notes_on_the_results": {"notes": ["By their coarse meshes of k-points, the list's energies can be several meV off.", "The magnetic order is undecided, since the lowest states are too close to rank with confidence. The values are for one of them. Spins are parallel out to 4.17 Å, and opposed in all of the Ni–Ni pairs at 6.20 Å and in none at 6.33 Å. DFT often gives a metal weak moments that the real one lacks, so this one's may not be real.", "This is the lowest state found from 12 collinear starts. The list's distances and energies, per Ni, are from rougher runs with fewer k-points, on the structure relaxed from parallel spins. With the two compared states relaxed and with the full k-points, this state lies 3.5 meV per Ni below parallel spins. The list leaves out the state without moments, which lies at +19.3."]}}